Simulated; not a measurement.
{"formula": "Co5Pt7", "space_group": "Cm", "property": "plasma frequency and Fermi velocity", "method": {"name": "r²SCAN", "program": "The DFT code and BoltzTraP2 26.3.1", "known_error": "In our tests on 28 metals, its plasma frequencies missed the measured ones by 13% in the median and were mostly too high, most of all in the magnets Fe and FeSn, at 1.7 and 2.6 times the measured."}, "notes": ["BoltzTraP2 interpolated the bands from 2378 irreducible k-points. The sums over the Fermi surface are at 300 K, without spin–orbit coupling. The plasma frequency is Drude's, unscreened. All electrons are taken to have one mean free path λ, which isn't calculated. Correlations that make electrons heavier are left out.", "These are the figures of the magnetic order that is given, and can change much with that order.", "The remaining notes are on the crystal's structure and ground state.", "r²SCAN puts the magnetic metals Cr, Fe and Co too low in energy beside many of their compounds, so one that has been made can seem unstable, most of all where that element is among its competing phases.", "r²SCAN can give a metal moments that are too large, or that the real one lacks, and can choose the wrong order."], "structure": {"cell": {"a": 11.295, "b": 3.819, "c": 8.528, "beta": 116.19}, "sites": [["Co", "2a", 0, 0, 0], ["Co", "2a", 0.0718, 0, 0.7607], ["Co", "2a", 0.1746, 0, 0.5193], ["Co", "2a", 0.4141, 0, 0.7548], ["Co", "2a", 0.8354, 0, 0.517], ["Pt", "2a", 0.2523, 0, 0.2719], ["Pt", "2a", 0.3373, 0, 0.0049], ["Pt", "2a", 0.504, 0, 0.5255], ["Pt", "2a", 0.5885, 0, 0.2692], ["Pt", "2a", 0.6544, 0, -0.004], ["Pt", "2a", 0.7564, 0, 0.7538], ["Pt", "2a", 0.9193, 0, 0.2638]], "relaxed_in": "r²SCAN", "starting_structure": "a calculated one from the Alexandria database"}, "values": {"plasma_frequency_eV": 4.71, "rms_fermi_velocity_1e5_m_per_s": 4.4, "resistivity_times_mean_free_path_1e-16_ohm_m2": 12.1, "lowest_plasma_frequency_eV": 4.04, "highest_plasma_frequency_eV": 5.03, "resistivity_times_mean_free_path_along_best_axis_1e-16_ohm_m2": 10.7, "resistivity_times_mean_free_path_along_worst_axis_1e-16_ohm_m2": 16.0, "spin_polarisation_of_current_percent": 53}, "ground_state": {"method": "r²SCAN", "program": "dft", "energy_above_hull_meV_per_atom": 44, "magnetic_order": "ferromagnetic"}, "notes_on_the_results": {"notes": ["The plasma frequency is 5.03 eV along a, 4.98 along b and 4.04 normal to the ab plane, with a root mean square of 4.71.", "The resistivity times λ is 10.7 × 10⁻¹⁶ Ω m² along b, 10.8 at 2° from a and 16.0 at 2° from the normal to the ab plane, with a harmonic mean of 12.1.", "The mean plasma frequency is 4.11 eV for the majority spin and 2.29 eV for the minority spin, which add in squares. In these sums the two spins have 0.17 and 0.43 states per eV and atom, with root-mean-square velocities of 7.17 and 2.54 × 10⁵ m/s. With one relaxation time, the current's spin polarisation is 53%, in favour of the majority spin."]}, "run_times": {"this_property": ["r²SCAN single point with band energies, 17 runs (12 atoms, 648 k-points, spin-polarised): from 93 s (bands at 252 k-points) to 2.4 min (bands at 297 k-points) on 16 vCPUs (AMD EPYC), summing to 37 min.", "BoltzTraP2, band interpolation and Boltzmann transport, 4 runs (12 atoms): from 16 s (17 bands, 134 irreducible k-points) to 49 s (19 bands, 2,378 irreducible k-points) on 4 vCPUs (AMD EPYC), summing to 1.9 min.", "Together these used 10 vCPU-hours."]}}